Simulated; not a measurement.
{"formula": "LaAuSi", "space_group": "I-4m2", "property": "relaxed structure and formation energy", "method": {"name": "r²SCAN", "program": "our DFT code", "known_error": "On alloys and other crystals with few anions or none in our tests, it missed measured formation enthalpies by 0.05 eV per atom and volumes by 1.5% on average. Its competing phases and elements may have used any of our builds. Put on one zero, their energies agreed within 0.13 meV per atom in nine of ten, but about one magnetic run in fifty ended in another state."}, "notes": ["A learned potential took the relaxation's first steps, and DFT finished it. No distortion of lower symmetry was looked for, except any that an order of spins or orbitals brings, so the crystal may be unstable against one.", "The values with spin–orbit coupling rest on a further run, with no atom moved. All the others leave it out. In our tests on six compounds, our DFT code and VASP differed by 0.01 eV per atom on average in the coupling's effect on the formation energy.", "The hull is built from a list of measured and predicted phases of these elements, in the same method. Most of those were relaxed by a learned potential and then loosely by DFT, which in a few left the potential's cell as it was.", "In our tests the cohesive energies of 22 transition metals missed by 0.4 eV per atom on average, and a compound carries its elements' errors in proportion.", "The states at the Fermi level are averaged over about 0.1 eV.", "A label such as La1 counts that element's sites, in the structure's order.", "The formation energy is relative to double hcp La, fcc Au and diamond Si."], "caution": "Some of these results are doubtful; see the notes after them.", "values": {"formation_energy_eV_per_atom": -0.901, "energy_above_hull_meV_per_atom": 39, "cohesive_energy_eV_per_atom": 4.91, "band_gap_eV": 0.0, "states_at_fermi_level_per_eV_per_atom": 0.55, "unenhanced_sommerfeld_coefficient_mJ_per_K2_per_mol_of_atoms": 1.29, "density_g_per_cm3": 8.59, "volume_Å3_per_atom": 23.46, "magnetic_order": "none", "formation_energy_with_spin_orbit_eV_per_atom": -0.929, "band_gap_with_spin_orbit_eV": 0.0, "states_at_fermi_level_with_spin_orbit_per_eV_per_atom": 0.58, "dimensions_of_bonding": 3, "is_polar": false, "nearest_neighbours_Å": {"Si–Si": 2.4, "Au–Si": 2.48, "La–Au": 3.25}, "neighbours": {"La1": "8 Au at 3.34 Å and 4 Si at 3.37 Å", "La2": "4 Au at 3.25 Å and 8 Si at 3.27 Å", "Au": "2 Si at 2.48 Å (121° apart), 1 Au at 2.73 Å and 6 La (2 at 3.25 and 4 at 3.34 Å)", "Si": "1 Si at 2.40 Å, 2 Au at 2.48 Å and 6 La (4 at 3.27 and 2 at 3.37 Å)"}, "lowest_mixture_of_other_formulas": [{"formula": "La3Au2Si4", "space_group": "C2/m", "share_of_atoms": 0.5, "formation_energy_eV_per_atom": -0.917, "structure_is_from": "Alexandria"}, {"formula": "La3Au4Si2", "space_group": "C2/m", "share_of_atoms": 0.5, "formation_energy_eV_per_atom": -0.915, "structure_is_from": "Alexandria"}], "energy_above_that_mixture_meV_per_atom": 15}, "structure": {"cell": {"a": 4.305, "c": 15.187}, "sites": [["La", "2a", 0, 0, 0], ["La", "2c", 0, 0.5, 0.25], ["Au", "4e", 0, 0, 0.4101], ["Si", "4f", 0, 0.5, 0.6708]], "relaxed_in": "r²SCAN", "before_relaxation": {"source": "a calculated one from the Alexandria database", "space_group": "I-4m2", "cell": {"a": 4.299, "c": 15.319}, "sites": [["La", "2a", 0, 0, 0], ["La", "2c", 0, 0.5, 0.25], ["Au", "4e", 0, 0, 0.4102], ["Si", "4f", 0, 0.5, 0.672]]}}, "notes_on_the_results": {"notes": ["The crystal lies 39 meV per atom above another structure of this formula, one built by analogy with a form of YAuSi, in space group P6_3/mmc. That structure has a formation energy of −0.940 eV per atom and 23.5 Å³ per atom, and is listed with 6 atoms in its primitive cell. On its own mesh of k-points, that structure's gap is zero in r²SCAN.", "No lower state came from starting with parallel or opposed spins."]}, "run_times": {"relaxation_and_ground_state": ["The learned potential PET-MAD, first guess at the structure, which DFT may not use (6 atoms): 12 s on 4 vCPUs (AMD EPYC).", "Our DFT code, r²SCAN single point, 10 runs: from 7 s (6 atoms, 256 k-points, light settings) to 72 s (12 atoms, 128 k-points, spin-polarised, light settings) on 4 vCPUs (Intel Xeon), summing to 3.5 min.", "Our DFT code, r²SCAN single point, 3 runs (12 atoms, spin-polarised, light settings): from 29 s (144 k-points) to 36 s (128 k-points) on 16 vCPUs (Intel Xeon), summing to 94 s.", "Our DFT code, r²SCAN relaxation (6 atoms, 288 k-points, 5 steps): 29 s on 4 vCPUs (Intel Xeon).", "Our DFT code, r²SCAN single point with band energies (6 atoms, 400 k-points, bands at 172 k-points): 48 s on 4 vCPUs (Intel Xeon).", "Our DFT code, r²SCAN single point with density of states (6 atoms, 147 k-points, 1,176-point k-mesh for the density of states): 25 s on 4 vCPUs (Intel Xeon).", "Our DFT code, r²SCAN+SOC single point with density of states (6 atoms, 147 k-points, 1,176-point k-mesh for the density of states): 20 s on 16 vCPUs (Intel Xeon).", "Together these used 52 vCPU-minutes."]}}